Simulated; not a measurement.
{"formula": "InSiTe3", "space_group": "P-31m", "property": "lattice thermal conductivity", "of": {"temperature_K": 600}, "method": {"name": "the phonons' Boltzmann equation with three-phonon, four-phonon and isotope scattering, and wave-like tunnelling between branches, on forces from r²SCAN+rVV10", "program": "The DFT code, phono3py 4.13 and FourPhonon 1.3, with our own scripts for the force constants", "known_error": "In our test of r²SCAN+rVV10 near 300 K on 14 crystals of layers or chains, and none of molecules, it was typically a factor of 1.4 from the measured value, and mostly too high."}, "notes": ["The crystal is taken as perfectly ordered, and any mixing of its elements on one kind of site, as in a solid solution, would usually lower the conductivity, and greatly if their masses differ widely.", "The conductivity is a mean over directions, for the perfect lattice as it is at 0 K, whether or not that survives to this temperature.", "The force constants were fitted to the forces in 96 randomly displaced supercells, with Born charges found by perturbation theory with r²SCAN.", "Across weak bonds the value is the least sure: in three layered crystals, other random supercells moved it by 11 to 24%, and the ratio of the best direction to the worst by up to 37%.", "The strongest bonds set the cubic forces' share, which says little of a loosely held atom.", "The carriers' medians are weighted by the heat that each mode carries, and that of the free path needn't be the product of the other two. These medians follow whichever modes still carry the heat, so more scattering can raise them.", "The carriers' speed along a direction is only its part that way, and the figures that name no direction are of the mean.", "Branches are counted from the lowest at each wavevector.", "The phonons' mesh has 1,089 wavevectors, and a listed mode's share of the heat is that of all its equivalent wavevectors together. The modes nearest Γ also stand for the longer waves that the mesh misses, so their shares, and those of the lowest frequencies, depend on the mesh.", "Tunnelling between branches is in the conductivity, and is left out of the shares of the heat and of the medians. Tunnelling isn't calculated again for any figure in grains, with one isotope or without four-phonon scattering.", "The grains' walls are taken to scatter every phonon.", "Wavevectors q are in the reciprocal axes of the conventional cell.", "The values leave out spin–orbit coupling.", "The remaining notes are on the crystal's structure and ground state.", "Without spin–orbit coupling, a narrow gap in r²SCAN+rVV10 of a compound of Sb, Te, Hg or Tl can be too wide as well as too narrow.", "With spin–orbit coupling a gap in r²SCAN+rVV10 is usually too narrow, so it needn't be nearer the real one than the gap without."], "caution": "Some of these results are doubtful; see the notes after them.", "structure": {"cell": {"a": 7.077, "c": 7.213}, "sites": [["In", "2c", "1/3", "2/3", 0], ["Si", "2e", 0, 0, 0.1602], ["Te", "6k", 0.3388, 0, 0.2626]], "relaxed_in": "r²SCAN+rVV10", "starting_structure": "a calculated one from the Materials Project"}, "values": {"conductivity_W_per_m_K": 0.99, "conductivity_by_axis_W_per_m_K": {"a": 1.2, "b": 1.2, "c": 0.47}, "isotopically_pure_conductivity_W_per_m_K": 0.99, "conductivity_in_100_nm_grains_W_per_m_K": 0.77, "lattice_thermal_diffusivity_mm2_per_s": 0.76, "isochoric_heat_capacity_MJ_per_m3_K": 1.3, "heat_carriers": {"median_free_path_nm": 19, "median_speed_km_per_s": 1.9, "median_lifetime_ps": 8.8, "percent_of_heat_capacity_that_carries_half_the_heat": 0.9}, "heat_carriers_along_the_best_direction": {"median_speed_km_per_s": 1.6, "median_lifetime_ps": 7.6, "percent_of_heat_capacity_that_carries_half_the_heat": 0.58}, "heat_carriers_along_the_worst_direction": {"median_speed_km_per_s": 1.2, "median_lifetime_ps": 27, "percent_of_heat_capacity_that_carries_half_the_heat": 0.1}, "frequency_below_which_heat_is_carried_cm-1": {"50%": 27, "90%": 60}, "percent_of_heat_by_frequency_cm-1": {"0 to 20": 30, "20 to 30": 24, "30 to 40": 18, "40 to 50": 10, "50 to 60": 8, "60 to 70": 3, "70 to 80": 1, "80 to 90": 1, "over 90": 5}, "percent_of_heat_by_branch": {"1": 21, "2": 23, "3": 30, "4": 12, "5": 4, "6": 1, "7 to 30": 8}, "modes_that_carry_the_most_heat": [{"branch": 3, "at": "q = (1/11, 0, 1/9)", "equivalent_wavevectors": 12, "frequency_cm-1": 20, "speed_km_per_s": 3.4, "lifetime_ps": 21, "percent_of_heat": 6.5}, {"branch": 3, "at": "q = (1/11, 0, 0)", "equivalent_wavevectors": 6, "frequency_cm-1": 19, "speed_km_per_s": 3.7, "lifetime_ps": 30, "percent_of_heat": 6.0}, {"branch": 1, "at": "q = (1/11, 0, 1/9)", "equivalent_wavevectors": 12, "frequency_cm-1": 12, "speed_km_per_s": 1.7, "lifetime_ps": 58, "percent_of_heat": 4.3}, {"branch": 2, "at": "q = (1/11, 0, 1/9)", "equivalent_wavevectors": 12, "frequency_cm-1": 12, "speed_km_per_s": 2.0, "lifetime_ps": 30, "percent_of_heat": 3.2}, {"branch": 2, "at": "q = (1/11, 0, 0)", "equivalent_wavevectors": 6, "frequency_cm-1": 11, "speed_km_per_s": 2.2, "lifetime_ps": 42, "percent_of_heat": 2.9}, {"branch": 3, "at": "q = (0, 0, 1/9)", "equivalent_wavevectors": 2, "frequency_cm-1": 11, "speed_km_per_s": 2.1, "lifetime_ps": 100, "percent_of_heat": 2.7}, {"branch": 3, "at": "q = (1/11, 0, 2/9)", "equivalent_wavevectors": 12, "frequency_cm-1": 25, "speed_km_per_s": 2.2, "lifetime_ps": 16, "percent_of_heat": 1.7}, {"branch": 3, "at": "q = (1/11, 1/11, 1/9)", "equivalent_wavevectors": 6, "frequency_cm-1": 32, "speed_km_per_s": 3.4, "lifetime_ps": 12, "percent_of_heat": 1.5}], "heat_capacity_weighted_anharmonic_linewidth_percent_of_frequency": 5.1, "cubic_forces_at_classical_thermal_displacements_percent_of_harmonic": 26, "four_phonon_percent_of_heat_carrying_phonons_scattering": 12, "tunnelling_percent_of_conductivity": 13}, "ground_state": {"method": "r²SCAN+rVV10", "program": "dft", "energy_above_hull_meV_per_atom": 0, "magnetic_order": "none"}, "notes_on_the_results": {"notes": ["The conductivity would be 13% higher without four-phonon scattering, and 1% lower in the relaxation-time approximation.", "Our own correction for the longest sound waves, which phono3py's mesh samples poorly, gives 10% of the conductivity.", "At 600 K its phonons are strongly damped. Heat then also shifts their frequencies, which is left out, and can change the value by a third or more.", "A separate calculation of its harmonic spectrum, by frozen waves, found no imaginary mode at its own wavevectors."]}, "run_times": {"this_property": ["Drawing of randomly displaced supercells: 1 s on 4 vCPUs (Intel Xeon).", "r²SCAN+rVV10 single point, 100 runs: from 15 s (30 atoms, 12 k-points) to 83 s (50 atoms, 6 k-points) on 16 vCPUs, summing to 64 min.", "r²SCAN DFPT permittivity and Born charges with their ground state, 2 runs (10 atoms): 97 s (81 k-points, 160-point k-mesh for the field's response in a reduced basis) and 6.1 min (7×7×7 k-mesh, 10×10×10 k-mesh for the field's response in a reduced basis) on 16 vCPUs (AMD EPYC).", "phono3py and FourPhonon, phonon Boltzmann transport with three-phonon scattering and randomly sampled four-phonon processes, after a fit of force constants to given forces (10 atoms, 1,089 three-phonon q-points): 3.3 min on 16 vCPUs (AMD EPYC).", "Together these used 20 vCPU-hours."]}}